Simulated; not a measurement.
{"formula": "Ba8NiIn2", "space_group": "C2/m", "property": "relaxed structure and formation energy", "method": {"name": "r²SCAN", "program": "dft", "known_error": "On alloys and other crystals with few anions or none in our tests, it missed measured formation enthalpies by 0.05 eV per atom and volumes by 1.5% on average. Its competing phases and elements may have used any of our builds. Put on one zero, their energies agreed within 0.13 meV per atom in nine of ten, but about one magnetic run in fifty ended in another state."}, "notes": ["In our tests the cohesive energies of 22 transition metals missed by 0.4 eV per atom on average, and a compound carries its elements' errors in proportion.", "The states at the Fermi level are averaged over about 0.1 eV.", "A label such as Ba1 counts that element's sites, in the structure's order.", "Our list of phases has no other structure of this formula, so none was compared."], "structure": {"cell": {"a": 26.123, "b": 4.635, "c": 9.227, "beta": 94.82}, "sites": [["Ba", "4i", 0.1019, 0, 0.5385], ["Ba", "4i", 0.1203, 0, 0.0172], ["Ba", "4i", 0.2632, 0, 0.2848], ["Ba", "4i", 0.4882, 0, 0.7785], ["Ni", "2a", 0, 0, 0], ["In", "4i", 0.3408, 0, 0.6911]], "relaxed_in": "r²SCAN", "before_relaxation": {"source": "a calculated one from the Alexandria database", "space_group": "C2/m", "cell": {"a": 25.935, "b": 4.582, "c": 9.476, "beta": 94.88}, "sites": [["Ba", "4i", 0.0989, 0, 0.5327], ["Ba", "4i", 0.1224, 0, 0.0147], ["Ba", "4i", 0.2649, 0, 0.2954], ["Ba", "4i", 0.4887, 0, 0.7823], ["Ni", "2a", 0, 0, 0], ["In", "4i", 0.3406, 0, 0.6922]]}}, "values": {"formation_energy_eV_per_atom": null, "energy_above_hull_meV_per_atom": null, "cohesive_energy_eV_per_atom": 2.52, "band_gap_eV": 0.0, "states_at_fermi_level_per_eV_per_atom": 0.8, "unenhanced_sommerfeld_coefficient_mJ_per_K2_per_mol_of_atoms": 1.88, "density_g_per_cm3": 4.14, "volume_Å3_per_atom": 50.6, "magnetic_order": "antiferromagnetic", "kind_of_order_is_decided_in_this_method": true, "net_moment_μB_per_formula_unit": 0.0, "dimensions_of_bonding": 3, "is_polar": false, "nearest_neighbours_Å": {"Ba–Ni": 3.09, "Ba–In": 3.55}, "neighbours": {"Ba1": "2 In at 3.55 Å (81° apart) and 7 Ba at 4.28 to 4.49 Å", "Ba2": "1 Ni at 3.13 Å, 2 In at 3.63 Å and 4 Ba (2 at 4.22, 1 at 4.30 and 1 at 4.40 Å)", "Ba3": "3 In (2 at 3.59 and 1 at 4.11 Å, the nearest two 80° apart) and 7 Ba at 4.30 to 4.70 Å", "Ba4": "2 Ni at 3.09 Å (97° apart), 1 In at 3.87 Å and 11 Ba at 4.08 to 4.63 Å", "Ni": "6 Ba (4 at 3.09 and 2 at 3.13 Å) [octahedron, angles 83 to 97°]", "In": "8 Ba at 3.55 to 4.11 Å"}, "lowest_mixture_of_other_formulas": null, "energy_above_that_mixture_meV_per_atom": null}, "notes_on_the_results": {"notes": ["DFT reaches this structure both by itself and after a learned potential has taken the relaxation's first steps. No distortion of lower symmetry was looked for, except any that an order of spins or orbitals brings, so the crystal may be unstable against one.", "The hull is built from a list of measured and predicted phases of these elements, in the same method. Most of those were relaxed by a learned potential and then loosely by DFT, which in a few left the potential's cell as it was. Unlike the crystal, the competing phases and elements weren't searched for opposed orders of spins that no one atom holds, which could lower some of them.", "The formation energy is relative to bcc Ba, ferromagnetic fcc Ni and tetragonal In. The magnetic state that is counted for Ba may not be the lowest in this method, and a lower one would raise the formation energy.", "Each spin is spread over several atoms or lies between them. The spin density's absolute value adds up to 2.73 μB per formula unit, and the moments within atomic spheres, without their signs, to 0.18. The state that counts as parallel spins has a net moment of 1.48 μB per formula unit, though part of that state's own spin density is opposed, so that its absolute value adds up to 3.09. DFT often gives a metal weak moments that the real one lacks, so this one's may not be real.", "Another opposed order of its spins, which wasn't relaxed, may lie as low, and would have somewhat different moments and bands."]}, "run_times": {"relaxation_and_ground_state": ["The learned potential PET-OMat, first guess at the structure, which DFT may not use (11 atoms): 8 s on 4 vCPUs (Intel Xeon).", "r²SCAN single point, 2 runs (11 atoms, 25 k-points, spin-polarised): 53 to 62 s each on 4 vCPUs (AMD EPYC).", "r²SCAN single point, 10 runs (light settings): from 13 s (11 atoms, 96 k-points) to 4.8 min (22 atoms, 60 k-points, spin-polarised) on 16 vCPUs, summing to 12 min.", "r²SCAN relaxation, 5 runs (11 atoms): from 32 s (192 k-points, 3 steps) to 2.9 min (192 k-points, spin-polarised, 6 steps) on 16 vCPUs, summing to 6.6 min.", "r²SCAN single point, 22 runs (spin-polarised): from 26 s (11 atoms, 36 k-points, light settings) to 17 min (22 atoms, 120 k-points) on 16 vCPUs (Intel Xeon), summing to 58 min.", "r²SCAN single point (22 atoms, 120 k-points, spin-polarised): 27 min on 16 vCPUs (Intel Xeon).", "r²SCAN relaxation, 2 runs (22 atoms, spin-polarised): 6.5 min (135 k-points, 5 steps) and 7.7 min (48 k-points, 8 steps) on 16 vCPUs (Intel Xeon).", "r²SCAN single point with band energies (22 atoms, 135 k-points, bands at 89 k-points, spin-polarised): 5.8 min on 16 vCPUs (Intel Xeon).", "Together these used 33 vCPU-hours."]}}